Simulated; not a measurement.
{"formula": "Mn2FeNiN", "space_group": "P4/mmm", "property": "relaxed structure and formation energy", "method": {"name": "r²SCAN", "program": "dft", "known_error": "On magnetic metals in our tests, it missed measured formation enthalpies by 0.08 eV per atom and volumes by 2% on average. Its competing phases and elements may have used any of our builds. Put on one zero, their energies agreed within 0.13 meV per atom in nine of ten, but about one magnetic run in fifty ended in another state."}, "notes": ["A learned potential took the relaxation's first steps, and DFT finished it. No distortion of lower symmetry was looked for, except any that an order of spins or orbitals brings, so the crystal may be unstable against one.", "The hull is built from a list of measured and predicted phases of these elements, in the same method. Most of those were relaxed by a learned potential and then loosely by DFT, which in a few left the potential's cell as it was.", "In our tests the cohesive energies of 22 transition metals missed by 0.4 eV per atom on average, and a compound carries its elements' errors in proportion.", "The states at the Fermi level are averaged over about 0.1 eV.", "Our list of phases has no other structure of this formula, so none was compared.", "r²SCAN can give a metal moments that are too large, or that the real one lacks, and can choose the wrong order.", "r²SCAN's large moments on Mn made several metals' volumes over 5% too large in our tests."], "structure": {"cell": {"a": 3.904, "c": 3.796}, "sites": [["Mn", "2e", 0, 0.5, 0.5], ["Fe", "1a", 0, 0, 0], ["Ni", "1c", 0.5, 0.5, 0], ["N", "1b", 0, 0, 0.5]], "relaxed_in": "r²SCAN", "before_relaxation": {"source": "a calculated one from the Alexandria database", "space_group": "P4/mmm", "cell": {"a": 3.82, "c": 3.732}, "sites": [["Mn", "2e", 0, 0.5, 0.5], ["Fe", "1a", 0, 0, 0], ["Ni", "1c", 0.5, 0.5, 0], ["N", "1b", 0, 0, 0.5]]}}, "values": {"formation_energy_eV_per_atom": -0.262, "energy_above_hull_meV_per_atom": 113, "cohesive_energy_eV_per_atom": 4.37, "band_gap_eV": 0.0, "states_at_fermi_level_per_eV_per_atom": 0.34, "unenhanced_sommerfeld_coefficient_mJ_per_K2_per_mol_of_atoms": 0.8, "density_g_per_cm3": 6.84, "volume_Å3_per_atom": 11.57, "magnetic_order": "ferromagnetic", "kind_of_order_is_decided_in_this_method": true, "net_moment_μB_per_formula_unit": 10.58, "dimensions_of_bonding": 3, "is_polar": false, "nearest_neighbours_Å": {"Fe–N": 1.9, "Mn–N": 1.95, "Mn–Ni": 2.72}, "neighbours": {"Mn": "2 N at 1.95 Å (180° apart), 4 Fe at 2.72 Å, 4 Ni at 2.72 Å and 4 Mn at 2.76 Å", "Fe": "2 N at 1.90 Å (180° apart), 8 Mn at 2.72 Å and 4 Ni at 2.76 Å", "Ni": "8 Mn at 2.72 Å and 4 Fe at 2.76 Å [cuboctahedron]", "N": "2 Fe at 1.90 Å and 4 Mn at 1.95 Å [NFe₂Mn₄ octahedron]"}, "shortest_distances_of_other_pairs_Å": {"Fe–Fe": 3.8, "Ni–Ni": 3.8}, "lowest_mixture_of_other_formulas": [{"formula": "Mn3N2", "space_group": "I4/mmm", "share_of_atoms": 0.5, "formation_energy_eV_per_atom": -0.585, "structure_is_from": "the Materials Project"}, {"formula": "MnNi", "space_group": "Pm-3m", "share_of_atoms": 0.2, "formation_energy_eV_per_atom": -0.292, "structure_is_from": "the Materials Project"}, {"formula": "FeNi", "space_group": "P4/mmm", "share_of_atoms": 0.171, "formation_energy_eV_per_atom": -0.105, "structure_is_from": "the Materials Project"}, {"formula": "Fe8Ni", "space_group": "I4/mmm", "share_of_atoms": 0.129, "formation_energy_eV_per_atom": -0.044, "structure_is_from": "Alexandria"}], "energy_above_that_mixture_meV_per_atom": 113}, "notes_on_the_results": {"notes": ["The formation energy is relative to antiferromagnetic δ-Mn (lower in r²SCAN than its usual form), ferromagnetic bcc Fe, ferromagnetic fcc Ni and N₂ molecules."]}, "run_times": {"relaxation_and_ground_state": ["The learned potential PET-OMat, first guess at the structure, which DFT may not use (5 atoms): 9 s on 4 vCPUs (Intel Xeon).", "r²SCAN single point, 14 runs (spin-polarised): from 6 s (5 atoms, 180 k-points) to 27 s (5 atoms, 1,458 k-points) on 4 vCPUs, summing to 3.0 min.", "r²SCAN single point (10 atoms, 300 k-points, spin-polarised, light settings): 12 s on 16 vCPUs (AMD EPYC).", "r²SCAN relaxation (5 atoms, 686 k-points, spin-polarised, 6 steps): 15 s on 4 vCPUs (AMD EPYC).", "r²SCAN relaxation, 3 runs (spin-polarised): from 11 s (5 atoms, 640 k-points, 5 steps) to 18 s (10 atoms, 320 k-points, 7 steps) on 16 vCPUs (AMD EPYC), summing to 41 s.", "r²SCAN single point with band energies (5 atoms, 1,458 k-points, bands at 333 k-points, spin-polarised): 12 s on 16 vCPUs (Intel Xeon).", "Together these used 31 vCPU-minutes."]}}